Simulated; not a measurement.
{"formula": "AlTe", "space_group": "Fmm2", "property": "spin–orbit splittings at the band edges", "method": {"name": "r²SCAN with spin–orbit coupling", "program": "dft", "known_error": "In our tests on 11 semiconductors with no atom heavier than tellurium, r²SCAN's split-off energies were typically 5% under the measured ones (in Carrier and Wei, arXiv:cond-mat/0403409), while its gaps are usually too narrow, and its spin splittings have had only one test against measurement (Sakano et al., arXiv:1205.3005)."}, "notes": ["The bands, and so the gap, were made self-consistent with spin–orbit coupling, with no atom moved.", "Coordinates of k are in the reciprocal axes of the conventional cell.", "The remaining notes are on the crystal's structure and ground state.", "Without spin–orbit coupling, a narrow gap in r²SCAN+rVV10 of a compound of Sb, Te, Hg or Tl can be too wide as well as too narrow."], "values": {"r²SCAN_gap_without_the_coupling_eV": 1.2, "r²SCAN_gap_with_the_coupling_eV": 1.13, "valence_top_at": "zone-boundary point k = (0, 1, 0)", "conduction_bottom_at": "zone-boundary point k = (0, 0, 1)", "valence_spin_splitting_meV": 0, "valence_spin_splitting_coefficient_α_eV_Å": "under 0.05", "conduction_spin_splitting_meV": 0, "conduction_spin_splitting_coefficient_α_eV_Å": 0.08}, "structure": {"cell": {"a": 4.092, "b": 17.608, "c": 7.044}, "sites": [["Al", "8c", 0, 0.0728, 0], ["Te", "8c", 0, 0.1448, 0.3341]], "relaxed_in": "r²SCAN+rVV10", "starting_structure": "a calculated one from the Alexandria database"}, "ground_state": {"method": "r²SCAN+rVV10", "program": "dft", "energy_above_hull_meV_per_atom": 6, "magnetic_order": "none"}, "notes_on_the_results": {"notes": ["Without the coupling, neither edge is a threefold level that lies clear of the other bands, so no split-off energy is given.", "Spins at the valence edge: the band's two branches lie within 1 meV of each other. Near the zone-boundary point k = (0, 1, 0) they have no splitting that is linear in k, or one with a coefficient under 0.05 eV Å. The fit gives about 0.014, which is too small to be resolved here.", "Spins at the conduction edge: the band's two branches lie within 1 meV of each other. Near the zone-boundary point k = (0, 0, 1) they part by 2αk, with a linear coefficient α of 0.08 eV Å along [1 0 0], 0.07 along [0 1 0], and next to nothing at right angles to both. The spins turn the opposite way to k as k goes round the point, in Dresselhaus's pattern. Their component along any one axis makes up at most 58% of their squared length, with each direction of k weighted by its splitting squared. Rashba's pattern makes up 1% of the spins' squared length, with the same weights.", "The remaining notes are on the crystal's structure and ground state.", "The crystal's relaxation began in space group C2 with 4 atoms in the primitive cell, and ended within 0.03 Å of the higher symmetry of space group Fmm2."]}, "run_times": {"this_property": ["r²SCAN single point, 2 runs (4 atoms): 5 s (80 k-points) and 8 s (315 k-points) on 4 vCPUs (AMD EPYC).", "r²SCAN single point with band energies, 2 runs (4 atoms, 80 k-points): 6 s (bands at 17 k-points) and 10 s (bands at 90 k-points) on 4 vCPUs (AMD EPYC).", "r²SCAN+SOC single point with band energies (4 atoms, 80 k-points, with a search for the band edges over many further k-points): 8 s on 16 vCPUs (AMD EPYC).", "Together these used 4.1 vCPU-minutes."]}}